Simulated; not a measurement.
{"subject": "Diffusion of one Pt adatom on Al(111) under 1.5% of biaxial compression", "series": ["Adatoms on Al(111) under 1.5% of biaxial compression, in which the adatom changes", "Pt adatoms on Al(111), under strain, in which the biaxial strain changes"], "substrate": "The cell has Al₆₄ and one adatom, in 11.11 × 11.11 Å at 60°, and is 22.4 Å high. It was cut from the fcc crystal (a = 3.990 Å in r²SCAN+rVV10), with close-packed rows along x, and its lowest 32 atoms are held. The clean slab was relaxed in each semilocal method, also from one random shake, which found nothing lower by over 0.02 eV. No other reconstruction was tried, whatever the real face does.", "method": {"r²SCAN+rVV10": "Plane-wave PAW in the DFT code, with a cutoff of 570 eV (the middle of a smooth one), 3 × 3 k-points centred on Γ, Gaussian smearing of 0.15 eV extrapolated to zero, and a dipole correction. Sites and saddles were run without spin, unless a test of each found a lower magnetic state. Each site and saddle is converged to 0.03 eV/Å on DFT's own forces, and each saddle's DFT curvature along its path is negative or nearly zero, unless a doubt says otherwise. Forces had an SCF tolerance of 1e-6 eV an atom, which is looser than the default. Each energy had the default, and the program's search for lower electronic states.", "PBEsol": "Converged in the same way at its own lattice constant (+0.6%), with a cutoff of 420 eV. r²SCAN+rVV10's points didn't give its barriers, so it had a search of its own, from those paths.", "RPBE": "Converged in the same way at its own lattice constant (+1.9%), with a cutoff of 420 eV. Its points began at r²SCAN+rVV10's, and it had no search of its own for other sites or paths.", "search": "The learned potential PET-MAD-S v1.6.0, corrected to this case's 25 r²SCAN+rVV10 points, proposed the structures. From 6 unlike places it found 3 sites and traced 3 paths between sites, and 6 exchanges with one surface atom, of which DFT followed the lowest if it came within about 0.6 eV of the hops. Every energy here is DFT's, but which sites a saddle joins, and the stability of each point in other directions, rest on that corrected potential.", "left_out": "The energies have no zero-point or thermal part, and no spin–orbit coupling. The cell is neutral, and the surface has no defects but those named."}, "known_errors": ["No measurement on a strained, capped, alloyed or partly covered metal was compared. Against 87 measured barriers on flat faces, mostly of metals, r²SCAN+rVV10's median error is 26% (0.08 eV), more often too high than too low, which misses our mark of 20%. Between cases that share an adatom or a substrate and differ by over 0.1 eV, it has the right order in 169 of 186 pairs, with a mean error of 47% of the mean difference. The measurements have errors too, and those of different laboratories sometimes differ severalfold. On the 67 that all three have, the median errors are 25% in r²SCAN+rVV10, 26% in PBEsol and 19% in RPBE.", "Against 26 measured adsorption energies of metal atoms, nearly all on metals, r²SCAN+rVV10's median error is 26% (0.53 eV; always guessing the measured median gives 15%), and it binds too strongly in 21. That misses our mark of 10%.", "A harder search from other starts, begun on another potential, was made for 24 random cases of this sort. It changed none of 31 barriers by over 0.03 eV, and 2 more had a value in only one of the searches. Rearranged structures are only met by chance, and it met one over 0.1 eV below the usual search's lowest in 1 of those cases. In one its lowest site was 1.6 eV (20%) higher.", "In 15 random cases on flat metals, two more layers with a finer k-mesh and more vacuum changed barriers by a mean of 0.01 eV (2% of their mean size) and at most 0.03 eV, and adsorption energies by a mean of 0.04 eV (1% or less of their mean size) and at most 0.14 eV. In 1 case the larger cell gave no barrier. In one more the two cells' lowest sites were unlike structures, 2.8 eV apart.", "In 11 random cases on flat metals, a wider cell changed barriers by a mean of 0.01 eV (3% of their mean size) and at most 0.07 eV, and adsorption energies by a mean of 0.04 eV (1% of their mean size) and at most 0.11 eV. In one more the two cells' lowest sites were unlike structures, 1.1 eV apart."], "meanings": "An adsorption energy is from the clean slab and the free atom, and is negative where the atom binds. A barrier for hopping is the highest saddle on the lowest route that was found from the adatom's lowest site to a copy of it, less that site's energy. A structure counts as rearranged, and not as a site, if an atom of the slab has left its place, or if the adatom lies over 2 Å below where it would touch the slab from above (by covalent radii). In an exchange the adatom takes a surface atom's place, and that atom becomes the adatom. Its barrier also counts from the lowest site.", "energies_eV": {"barrier for hopping, in the easiest direction": {"r²SCAN+rVV10": 0.101, "PBEsol": 0.093, "RPBE": 0.103}, "barrier for exchange with a surface atom": {"r²SCAN+rVV10": 0.572, "PBEsol": 0.493, "RPBE": 0.502}, "adsorption energy": {"r²SCAN+rVV10": -6.334, "PBEsol": -6.675, "RPBE": -5.571}}, "agreement_between_methods": ["The barrier for hopping spans 0.010 eV among these 3 methods, or 10% of their mean size.", "The adsorption energy spans 1.104 eV among these 3 methods, or 18% of their mean size.", "Of the easiest hop and exchange, the easiest hop is lower in r²SCAN+rVV10, PBEsol and RPBE.", "They agree on the sign of each energy that more than one of them gives."], "rates_per_second": {"about": "At 25, 100, 250 and 400 °C, for crossing one copy of that saddle from the site that its barrier counts from, by transition-state theory with no tunnelling or recrossing. Every method takes r²SCAN+rVV10's prefactors, which treat the adatom alone, on a held slab, as a quantum harmonic oscillator. The prefactors haven't been checked against measurements, and an error of 0.1 eV in a barrier changes a rate 49-fold at 25 °C and 5.6-fold at 400 °C.", "hopping, in the easiest direction": {"prefactor": "2.5e12, 2.4e12, 2.4e12, 2.4e12 (from vibrations of 2.8, 2.8 and 4.2 THz at the site, and 3.2 and 4.1 THz across the saddle)", "note": "The barrier is under 3 kT from 100 °C in PBEsol, and from 250 °C in r²SCAN+rVV10 and RPBE. The motion is then no longer by separate hops, and the rate is only a scale.", "r²SCAN+rVV10": "4.8e10, 1.1e11, 2.6e11, 4.3e11", "PBEsol": "6.6e10, 1.4e11, 3.1e11, 4.9e11", "RPBE": "4.5e10, 1.0e11, 2.5e11, 4.1e11", "fastest_over_slowest": "1.5, 1.4, 1.2, 1.2"}, "exchange with a surface atom": {"prefactor": "2.5e12, 2.4e12, 2.4e12, 2.4e12 (assumed to be that for hopping in the easiest direction, so these rates may be tenfold off or more)", "r²SCAN+rVV10": "5.3e2, 4.6e4, 7.5e6, 1.3e8", "PBEsol": "1.1e4, 5.4e5, 4.4e7, 5.0e8", "RPBE": "8.0e3, 4.1e5, 3.6e7, 4.3e8", "fastest_over_slowest": "22, 12, 5.8, 3.9"}}, "routes_in_r²SCAN+rVV10": {"barrier for hopping, in the easiest direction": "Routes of this height span the whole plane. On the corrected potential one of them has 3 moves, of 0.8, 1.5 and 0.8 Å, and advances by (-2.8, 0.0) Å.", "barrier for exchange with a surface atom": "On the corrected potential the Al atom that is pushed out ends 1.7 Å from where the adatom was."}, "sites_and_saddles_in_r²SCAN+rVV10": {"lowest site": {"place": "an fcc hollow (above no atom of the second layer)", "nearest_neighbours_A": "3 Al at 2.36", "height_over_the_clean_slab's_outermost_atom_A": 1.65, "most_displaced_atom_of_the_slab": "Al, by 0.13 Å", "adatom's_Hirshfeld_moment_muB": 0.0, "change_in_the_work_function_eV": -0.01, "atoms_around_the_adatom_A": "Pt 0.00 0.00 0.00; Al -1.49 -0.86 -1.61; Al 1.49 -0.86 -1.61; Al 0.00 1.72 -1.61; Al 2.80 1.62 -1.66; Al -2.80 1.62 -1.66; Al 0.00 -3.23 -1.66"}, "saddle of the hop": {"energy_over_the_lowest_site_eV": 0.101, "place": "0.3 Å from an hcp hollow (above an atom of the second layer)", "nearest_neighbours_A": "2 Al at 2.33, 1 Al at 2.40", "height_over_the_clean_slab's_outermost_atom_A": 1.54, "most_displaced_atom_of_the_slab": "Al, by 0.21 Å", "adatom's_Hirshfeld_moment_muB": 0.0, "change_in_the_work_function_eV": 0.04, "adatom's_rough_share_of_the_motion_along_the_path": 0.54, "atoms_around_the_adatom_A": "Pt 0.00 0.00 0.00; Al 1.24 1.11 -1.62; Al -0.34 -1.63 -1.62; Al -1.69 0.98 -1.41; Al 2.46 -1.42 -1.44; Al -3.11 -1.47 -1.56; Al -0.28 3.43 -1.56; Al -0.29 0.17 -3.89"}, "saddle of the exchange": {"energy_over_the_lowest_site_eV": 0.572, "nearest_neighbours_A": "1 Al at 2.31, 1 Al at 2.33, 1 Al at 2.43, 1 Al at 2.60", "height_over_the_clean_slab's_outermost_atom_A": 1.39, "most_displaced_atom_of_the_slab": "Al, by 1.72 Å, with its neighbours 1 Pt at 2.31, 1 Al at 2.54 Å", "adatom's_Hirshfeld_moment_muB": 0.0, "change_in_the_work_function_eV": 0.11, "adatom's_rough_share_of_the_motion_along_the_path": 0.33, "atoms_around_the_adatom_A": "Pt 0.00 0.00 0.00; Al 0.66 -2.22 0.05; Al -1.09 1.33 -1.58; Al 1.78 1.07 -1.28; Al -1.98 -1.25 -1.12; Al 3.18 -1.40 -1.33; Al 0.42 0.27 -3.75; Al 0.45 3.58 -1.40; Al -3.77 1.06 -1.41; Al -0.94 -3.84 -1.41"}, "end of the exchange": {"nearest_neighbours_A": "1 Al at 2.48, 1 Al at 2.50, 1 Al at 2.53, 1 Al at 2.56, 1 Al at 2.57, 1 Al at 2.69, 1 Al at 2.72, 1 Al at 2.76", "height_over_the_clean_slab's_outermost_atom_A": -0.32, "most_displaced_atom_of_the_slab": "Al, by 1.99 Å, with its neighbours 1 Pt at 2.48, 1 Al at 2.65, 1 Al at 2.71 Å", "place": "in the place of the atom that it pushed out", "adatom's_Hirshfeld_moment_muB": 0.0, "change_in_the_work_function_eV": 0.0, "atoms_around_the_adatom_A": "Pt 0.00 0.00 0.00; Al -1.11 -0.87 2.04; Al 1.11 2.23 0.28; Al 2.50 -0.21 0.28; Al -0.32 1.42 -2.10; Al 1.09 -1.04 -2.08; Al -1.70 2.06 0.31; Al 0.91 -2.54 0.35; Al -1.69 -1.02 -1.93; Al -3.19 -0.31 0.39; Al -1.86 -2.78 0.36; Al 2.49 1.39 -2.07; Al -3.12 1.36 -2.02; Al -0.35 -3.45 -2.01"}, "other site 1": {"energy_over_the_lowest_site_eV": 0.044, "place": "a bridge", "nearest_neighbours_A": "2 Al at 2.32, 1 Al at 2.55, 1 Al at 2.64", "height_over_the_clean_slab's_outermost_atom_A": 1.51, "most_displaced_atom_of_the_slab": "Al, by 0.30 Å", "adatom's_Hirshfeld_moment_muB": 0.0, "change_in_the_work_function_eV": 0.05, "atoms_around_the_adatom_A": "Pt 0.00 0.00 0.00; Al -0.77 1.46 -1.64; Al 0.88 -1.39 -1.64; Al -1.94 -1.12 -1.23; Al 2.00 1.16 -1.26; Al 0.76 0.44 -3.84; Al -3.48 1.26 -1.53; Al -0.65 -3.65 -1.53; Al 0.75 3.71 -1.53; Al 3.59 -1.20 -1.53"}, "other site 2": {"energy_over_the_lowest_site_eV": 0.08, "place": "an hcp hollow (above an atom of the second layer)", "nearest_neighbours_A": "3 Al at 2.35", "height_over_the_clean_slab's_outermost_atom_A": 1.6, "most_displaced_atom_of_the_slab": "Al, by 0.13 Å", "adatom's_Hirshfeld_moment_muB": 0.0, "change_in_the_work_function_eV": 0.03, "atoms_around_the_adatom_A": "Pt 0.00 0.00 0.00; Al 0.00 -1.73 -1.59; Al 1.50 0.87 -1.59; Al -1.50 0.87 -1.59; Al 0.00 3.24 -1.60; Al -2.81 -1.62 -1.60; Al 2.81 -1.62 -1.60; Al 0.00 0.00 -3.93"}}, "in_the_other_searches": {"PBEsol": {"lowest site": {"place": "a bridge", "nearest_neighbours_A": "2 Al at 2.33, 1 Al at 2.55, 1 Al at 2.59", "size_of_the_adatom's_moment_muB": 0.0}, "saddle of the easiest hop": {"place": "0.2 Å from an hcp hollow (above an atom of the second layer)", "nearest_neighbours_A": "2 Al at 2.34, 1 Al at 2.39", "size_of_the_adatom's_moment_muB": 0.0}}}, "clean_surface": {"work_function_eV": {"r²SCAN+rVV10": 4.22, "PBEsol": 4.18, "RPBE": 4.03}}, "free_atom": {"moment_muB": {"r²SCAN+rVV10": 2.0, "PBEsol": 2.0, "RPBE": 2.0}, "has_fractional_occupations_in": ["PBEsol"]}, "run_times": ["r²SCAN+rVV10 relaxation of a bulk metal in the DFT code (1 atoms): 7 s on 8 vCPUs (AMD EPYC).", "r²SCAN+rVV10 relaxation of a clean slab (64 atoms): 66 s on 16 vCPUs (AMD EPYC).", "search for sites and paths on the learned potential PET-MAD-S v1.6.0 (65 atoms): 220 s on 8 vCPUs (AMD EPYC).", "r²SCAN+rVV10 single points that steer the search in the DFT code, 5 runs (65 atoms): 8 to 14 s each on one H100.", "search for sites and paths on the learned potential PET-MAD-S v1.6.0, corrected to the DFT points so far, 7 runs (65 atoms): 276 to 385 s each on 8 vCPUs (AMD EPYC, Intel Xeon).", "r²SCAN+rVV10 points that settle a minimum, and its search for lower states, in the DFT code, 4 runs (65 atoms): 31 to 42 s each on one H100.", "r²SCAN+rVV10 points that settle a saddle, and its search for lower states, in the DFT code, 3 runs (65 atoms): 32 to 37 s each on one H100.", "r²SCAN+rVV10 single point of a clean slab, with the search for lower states, in the DFT code (64 atoms): 19 s on one H100.", "r²SCAN+rVV10 states of a free atom in the DFT code (1 atoms): 323 s on 8 vCPUs (AMD EPYC).", "r²SCAN+rVV10 single points for the adatom's vibrations in the DFT code, 2 runs (65 atoms): 17 to 20 s each on one H100.", "PBEsol relaxation of a bulk metal in the DFT code (1 atoms): 5 s on 8 vCPUs (AMD EPYC).", "PBEsol relaxation of a clean slab, 2 runs (64 atoms): 21 to 75 s each on 16 vCPUs (AMD EPYC 9755, Intel Xeon).", "PBEsol single point of a clean slab, with the search for lower states, in the DFT code (64 atoms): 82 s on 16 vCPUs (AMD EPYC 9755).", "PBEsol states of a free atom in the DFT code (1 atoms): 16 s on 8 vCPUs (AMD EPYC).", "PBEsol points that settle a minimum, and its search for lower states, in the DFT code, 4 runs (65 atoms): 19 to 25 s each on one H100.", "PBEsol points that settle a saddle, and its search for lower states, in the DFT code, 3 runs (65 atoms): 24 to 26 s each on one H100.", "PBEsol single points that steer the search in the DFT code (65 atoms): 19 s on one H100.", "RPBE relaxation of a bulk metal in the DFT code (1 atoms): 6 s on 8 vCPUs (AMD EPYC).", "RPBE relaxation of a clean slab, 2 runs (64 atoms): 14 to 60 s each on 16 vCPUs (AMD EPYC, AMD EPYC 9755).", "RPBE single point of a clean slab, with the search for lower states, in the DFT code (64 atoms): 136 s on 16 vCPUs (AMD EPYC 9755).", "RPBE states of a free atom in the DFT code (1 atoms): 24 s on 8 vCPUs (AMD EPYC).", "RPBE points that settle a minimum, and its search for lower states, in the DFT code, 3 runs (65 atoms): 19 to 23 s each on one H100.", "RPBE points that settle a saddle, and its search for lower states, in the DFT code, 3 runs (65 atoms): 22 to 32 s each on one H100."]}